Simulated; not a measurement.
{"title": "an adsorbed AgBr taking Br from the terrace, and leaving as AgBr₂, on Ag(111) with 1 Br on the cell's terrace", "sort": "a metal adatom's uptake of a ligand, and its desorption", "process": "chemical etching, by neutral molecules or atoms in a vacuum, with no ions, light or solvent", "equation": "*AgBr + *Br → AgBr₂(g)", "notation": "A star marks an atom or group that is bound to the metal, and (g) one molecule in the gas. The adatom is written with every ligand that touches it, whether or not that also touches the terrace.", "surface": "Ag(111), with one Ag adatom as *AgBr, and 1 further Br on the terrace in each cell (0.9 per nm²). A learned potential relaxed 204 arrangements, and DFT 3 of the lowest that have just those ligands on the adatom, a further Br near it and a whole terrace. The lowest that kept those ligands and the terrace in DFT is used, and another form may be lower.", "series": [{"series": "A metal's adatom takes a ligand from the terrace and desorbs (the element that it takes: Br; the atoms of that element that it already has: 1; its other ligands, which are O atoms: 0; the atoms of that element on the cell's terrace: 1)", "what_changes": "the metal and its face", "here": "Ag on Ag(111)"}, {"series": "A metal's adatom takes a ligand from the terrace and desorbs (the metal and its face: Ag on Ag(111); the atoms of that element that it already has: 1; its other ligands, which are O atoms: 0; the atoms of that element on the cell's terrace: 1)", "what_changes": "the element that it takes", "here": "Br"}, {"series": "A metal's adatom takes a ligand from the terrace and desorbs (the metal and its face: Ag on Ag(111); the element that it takes: Br; its other ligands, which are O atoms: 0; the atoms of that element on the cell's terrace: 1)", "what_changes": "the atoms of that element that it already has", "here": 1}, {"series": "A metal's adatom takes a ligand from the terrace and desorbs (the metal and its face: Ag on Ag(111); the element that it takes: Br; the atoms of that element that it already has: 1; its other ligands, which are O atoms: 0)", "what_changes": "the atoms of that element on the cell's terrace", "here": 1}], "method": {"slab": "The slab was cut from the bulk crystal, with 4 atomic layers. The lowest 2 are held at the bulk's places. For this record DFT relaxed all but the 32 held atoms of the slab's 67 (Ag₆₅Br₂), in a periodic cell of 11.53 by 11.53 Å at 120° (1.15 nm²) that is 22.5 Å high.", "dft": "Plane-wave PAW DFT, with a cutoff of 510 eV (around which the plane waves fade out), a 4×4 mesh of k-points shifted from Γ by 0.5 and 0.5 of a step, Gaussian smearing of 0.2 eV and a dipole correction. Each gas is one molecule in a box, at the same cutoff. Structures were converged on r²SCAN+rVV10's own forces, to 0.03 eV/Å unless a doubt says otherwise, by our optimiser, in which a learned potential only chooses the next point. Each energy is then a single point with a search for lower electronic states, magnetic ones included. The values in rev-vdW-DF2 and RPBE are such single points on r²SCAN+rVV10's structures, and not those methods' own minima or saddles. RPBE has no dispersion term, so can put a state that dispersion binds, as it does a large adsorbed molecule, far too high.", "search": "Paths were searched with the potential PET-MAD (PET-MAD-S 1.6, learned from r²SCAN without spin), with D3(BJ) added. From 2 choices of reacting atoms it relaxed 95 poses with the bonds half made, tried to climb from 4 of them to saddles, and drove the bonds from 10 other starts, and found 10 paths, repeats included. The choices were of these sorts: with Br pulled along the terrace; with Br pulled off the terrace. 5 of the lowest paths were then tried in DFT. The record gives the lowest, preferring those without side reactions. Each saddle has a negative curvature in DFT, and was followed down on both sides. A lower path, or another reaction altogether, may exist. Beside those counts, a second search from 23 new starts, with another learned potential, offered DFT one further path.", "zero_point_terms": "They are harmonic, from the vibrations of 8 atoms at and around the reacting bonds, with all the others held.", "warnings": "The optimiser's points go through the program's interface for dynamics, which can warn of a trajectory's energy whenever the search jumps to an unrelated structure. A real change of electronic state at a given structure shows against its single point, and is then listed as a doubt."}, "known_errors": ["This sort of step hasn't been checked against measurements. In a related check of 14 measured bonds of H, O, Cl and I atoms to metals, r²SCAN+rVV10 overbound by a mean 12% (28% in the four with a halogen), where RPBE erred by 5%.", "In 25 such steps whose site and path were searched again, from other seeds and harder, the barrier moved by a mean 0.09 eV (16%). It fell by 0.1 to 0.2 eV in four, and rose by 0.1 to 0.5 eV in six. ", "Energies are electronic ones, extrapolated to no smearing, with no zero-point, thermal or entropy terms and no spin–orbit coupling. They hold for this slab and coverage, and the slab's size wasn't varied for this case.", "The adatom stands for one that a step edge, an ion or earlier etching has supplied, and the cost of making it isn't included. Real metals often etch through a thicker reacted layer, or as dimers and trimers, which weren't calculated."], "doubts": ["The leaving molecule has an open shell, for which semilocal DFT without spin–orbit coupling is less sure. That bears only on the energies to the gas."], "reacting_bonds": {"mechanism_searched": "The adatom binds one more Br, which may also stay bound to the terrace. The path ends at the adsorbed AgBr₂, if that has a minimum, and the desorption is then given only as an energy.", "bonds_to_form": ["Ag65–Br67"], "bonds_free_to_break_or_stay": ["Ag57–Br67", "Ag60–Br67", "Ag61–Br67"]}, "outcome": "One saddle was found on the path. The step's largest rise is from the path's end to the products apart. At the path's end the new ligand is on 3 terrace atoms.", "values": [{"quantity": "barrier", "definition": "The energy of the saddle less that of the surface before the step.", "eV": {"r²SCAN+rVV10": 0.05, "rev-vdW-DF2": 0.06, "RPBE": 0.07}, "agreement": "The slab's 2 methods with dispersion span 0.01 eV.", "zero_point_term_to_add_eV": {"r²SCAN+rVV10": -0.01}}, {"quantity": "reverse barrier", "definition": "The energy of the saddle less that of the path's end.", "eV": {"r²SCAN+rVV10": 0.07, "rev-vdW-DF2": 0.06, "RPBE": 0.06}, "agreement": "The slab's 2 methods with dispersion span 0.01 eV.", "zero_point_term_to_add_eV": {"r²SCAN+rVV10": 0.0}}, {"quantity": "largest rise", "definition": "Each method's own largest rise from one state to a later one, between the reactants and the products, among the states that it calculated. In r²SCAN+rVV10 it's from the path's end to the products apart.", "eV": {"r²SCAN+rVV10": 3.84, "rev-vdW-DF2": 3.07, "RPBE": 1.8}, "agreement": "The slab's 2 methods with dispersion span 0.77 eV, or 20% of r²SCAN+rVV10's value.", "zero_point_term_to_add_eV": {"r²SCAN+rVV10": -0.01}}, {"quantity": "reaction energy", "definition": "The energy of the products apart less that of the surface before the step. It's negative where the step releases energy. The surface after was relaxed from this path's end, and may not be in its lowest form.", "eV": {"r²SCAN+rVV10": 3.82, "rev-vdW-DF2": 3.07, "RPBE": 1.8}, "agreement": "The slab's 2 methods with dispersion agree on the sign, and span 0.75 eV, or 20% of r²SCAN+rVV10's value. RPBE, without dispersion, has the same sign as r²SCAN+rVV10.", "zero_point_term_to_add_eV": {"r²SCAN+rVV10": -0.01}}, {"quantity": "reaction energy before anything leaves", "definition": "The energy of the path's end less that of the surface before the step. The path's end may not be the adsorbed product's lowest form.", "eV": {"r²SCAN+rVV10": -0.02, "rev-vdW-DF2": 0.0, "RPBE": 0.01}, "agreement": "The slab's 2 methods with dispersion span 0.02 eV.", "zero_point_term_to_add_eV": {"r²SCAN+rVV10": 0.0}}, {"quantity": "desorption energy of what leaves", "definition": "The energy of the products apart less that of the path's end. It includes the surface's relaxation afterwards, and no barrier to it was searched for. The path's end may not be the adsorbed product's lowest form.", "eV": {"r²SCAN+rVV10": 3.84, "rev-vdW-DF2": 3.07, "RPBE": 1.78}, "agreement": "The slab's 2 methods with dispersion agree on the sign, and span 0.77 eV, or 20% of r²SCAN+rVV10's value. RPBE, without dispersion, has the same sign as r²SCAN+rVV10.", "zero_point_term_to_add_eV": {"r²SCAN+rVV10": -0.01}}, {"quantity": "reaction energy to the lowest adsorbed product found", "definition": "The energy of the lowest adsorbed product of a separate search, to which no path was calculated, less that of the surface before the step. In it the adatom is on 3 terrace atoms, and has Br at 2.56 Å (on 2 terrace atoms) and Br at 2.56 Å (on 2 terrace atoms).", "eV": {"r²SCAN+rVV10": -0.11, "rev-vdW-DF2": -0.13, "RPBE": -0.18}, "agreement": "The slab's 2 methods with dispersion agree on the sign, and span 0.02 eV, or 18% of r²SCAN+rVV10's value. RPBE, without dispersion, has the same sign as r²SCAN+rVV10."}, {"quantity": "desorption energy from the lowest adsorbed product found", "definition": "The energy of the products apart less that of this adsorbed product. No barrier to it was searched for.", "eV": {"r²SCAN+rVV10": 3.93, "rev-vdW-DF2": 3.2, "RPBE": 1.98}, "agreement": "The slab's 2 methods with dispersion agree on the sign, and span 0.73 eV, or 19% of r²SCAN+rVV10's value. RPBE, without dispersion, has the same sign as r²SCAN+rVV10."}], "rate_constants": {"about": "log₁₀ of rates in s⁻¹ over one saddle at one site, by harmonic transition-state theory. Each takes its method's energies, and r²SCAN+rVV10's quantum vibrations of the atoms that the zero-point terms cover, with those under 50 cm⁻¹ raised to that. The spread is that of the methods with dispersion. It isn't the whole error, since tunnelling, other paths, anharmonic motion and the other atoms' entropy are left out. None is given where a barrier is too low for the theory, or from a molecule that the method binds by under 3kT. They haven't been checked against measurements, and aren't rates of growth or etching.", "tables": [{"of": "From the surface before the step over the saddle. The products lie above this saddle, so the whole step can be far slower.", "rates": [{"celsius": 25, "log10_per_second": {"r²SCAN+rVV10": 11.6, "rev-vdW-DF2": 11.4, "RPBE": 11.2}, "spread_in_decades": 0.2}, {"celsius": 250, "log10_per_second": {"r²SCAN+rVV10": 12.0, "rev-vdW-DF2": 11.8, "RPBE": 11.7}, "spread_in_decades": 0.2}, {"celsius": 600, "log10_per_second": {"r²SCAN+rVV10": 12.1, "rev-vdW-DF2": 12.1, "RPBE": 12.0}, "spread_in_decades": 0.0}]}, {"of": "Backwards from the path's end over the saddle.", "rates": [{"celsius": 25, "log10_per_second": {"r²SCAN+rVV10": 11.1, "rev-vdW-DF2": 11.3, "RPBE": 11.3}, "spread_in_decades": 0.2}, {"celsius": 250, "log10_per_second": {"r²SCAN+rVV10": 11.6, "rev-vdW-DF2": 11.7, "RPBE": 11.7}, "spread_in_decades": 0.1}, {"celsius": 600, "log10_per_second": {"r²SCAN+rVV10": 11.9, "rev-vdW-DF2": 11.9, "RPBE": 11.9}, "spread_in_decades": 0.0}]}]}, "notes": ["rev-vdW-DF2's values are less sure, since the program warned of the leaving gas (fractionally occupied shell)."], "states": {"about": "All of these are r²SCAN+rVV10's, unless a key names another method. An atom's number is its place in the cell, and a bonded neighbour is any atom within about 1.3 times the sum of the covalent radii, which at a saddle can be a mere contact. Energies count from the surface before the step, with any arriving gas far away. An imaginary wavenumber is from DFT's curvature along a direction that the optimiser's model gave, so its size is a lower limit. Atoms' moments are Hirshfeld's. Where a molecule has no bound empty level, its LUMO is a state of its box. A d band's centre is taken from 10 eV below the Fermi level to 5 eV above. The dipole is the whole cell's, and is positive where its positive end is on top.", "in_order": [{"state": "the surface before the step", "is": "a minimum", "energy_eV": 0.0, "lengths_Å": {"Ag65–Br67": 4.27, "Ag57–Br67": 2.75, "Ag60–Br67": 2.74, "Ag61–Br67": 2.77}, "bonded_neighbours_Å": {"Ag57": "Br67 2.75, 9 Ag at 2.84 to 3.02", "Ag60": "Br67 2.74, 9 Ag at 2.82 to 3.02", "Ag61": "Br67 2.77, 9 Ag at 2.83 to 3.00", "Ag65": "Ag56 2.70, Ag53 2.74, Ag52 2.75, Br66 2.78", "Br67": "Ag60 2.74, Ag57 2.75, Ag61 2.77"}, "bader_charges_e": {"Ag57": 0.11, "Ag60": 0.11, "Ag61": 0.1, "Ag65": 0.2, "Br67": -0.48}, "work_function_eV": 4.77, "d_band_centres_from_the_fermi_level_eV": {"Ag57": -4.44, "Ag60": -4.49, "Ag61": -4.47, "Ag65": -4.05}, "dipole_e_Å": -0.16}, {"state": "the path's start", "is": "a minimum", "energy_eV": 0.0, "lengths_Å": {"Ag65–Br67": 4.3, "Ag57–Br67": 2.75, "Ag60–Br67": 2.74, "Ag61–Br67": 2.76}}, {"state": "the saddle", "is": "a saddle", "energy_eV": 0.05, "lengths_Å": {"Ag65–Br67": 3.45, "Ag57–Br67": 2.77, "Ag60–Br67": 2.75, "Ag61–Br67": 2.82}, "angles_deg": {"Ag57–Br67–Ag65": 59, "Ag60–Br67–Ag65": 86, "Ag61–Br67–Ag65": 123}, "imaginary_wavenumber_per_cm": 31, "bonded_neighbours_Å": {"Ag57": "Br67 2.77, 10 Ag at 2.84 to 3.11", "Ag60": "Br67 2.75, 9 Ag at 2.82 to 3.02", "Ag61": "Br67 2.82, 9 Ag at 2.84 to 3.01", "Ag65": "Ag56 2.64, Ag53 2.70, Ag57 3.11, Ag52 3.21, Br66 2.80", "Br67": "Ag60 2.75, Ag57 2.77, Ag61 2.82"}, "bader_charges_e": {"Ag57": 0.1, "Ag60": 0.11, "Ag61": 0.09, "Ag65": 0.23, "Br67": -0.49}, "work_function_eV": 4.77, "dipole_e_Å": -0.16}, {"state": "the path's end", "is": "a minimum", "energy_eV": -0.02, "lengths_Å": {"Ag65–Br67": 2.8, "Ag57–Br67": 2.99, "Ag60–Br67": 2.8, "Ag61–Br67": 2.89}, "bonded_neighbours_Å": {"Ag57": "10 Ag at 2.75 to 2.98, Br67 2.99", "Ag60": "Br67 2.80, 9 Ag at 2.84 to 2.98", "Ag61": "9 Ag at 2.84 to 2.94, Br67 2.89", "Ag65": "Ag56 2.69, Ag57 2.75, Ag53 2.80, Br67 2.80, Br66 2.96", "Br67": "Ag65 2.80, Ag60 2.80, Ag61 2.89, Ag57 2.99"}, "bader_charges_e": {"Ag57": 0.06, "Ag60": 0.11, "Ag61": 0.08, "Ag65": 0.28, "Br67": -0.49}, "work_function_eV": 4.77, "dipole_e_Å": -0.16, "other_bonds_since_the_reactants": "Ag57–Ag65 formed, and Ag52–Ag65 parted"}, {"state": "the surface after the step", "is": "a minimum", "bonded_neighbours_Å": {"Ag57": "9 Ag at 2.88 to 2.88", "Ag60": "9 Ag at 2.88 to 2.88", "Ag61": "9 Ag at 2.88 to 2.88"}, "bader_charges_e": {"Ag57": -0.02, "Ag60": -0.02, "Ag61": -0.02}, "work_function_eV": 4.51, "dipole_e_Å": 0.0}, {"state": "the leaving gas", "is": "a molecule of AgBr₂", "lengths_Å": {"Ag65–Br67": 2.38}, "bonded_neighbours_Å": {"Ag65": "Br66 2.38, Br67 2.38", "Br67": "Ag65 2.38"}, "bader_charges_e": {"Ag65": 0.53, "Br67": -0.26}, "moments_muB": {"molecule": 1.0, "Br66": 0.41, "Br67": 0.41, "Ag65": 0.18}, "homo_lumo_gap_eV": {"r²SCAN+rVV10": 0.19}}]}, "structures": {"about": "Positions in Å of the reacting groups and the atoms that hold them, with the vacuum along +z. The minima and saddles are r²SCAN+rVV10's. The slab is periodic in its plane, so two bonded atoms may be printed a cell apart.", "the path's start": "Ag51 2.84 1.65 13.08; Ag52 1.40 4.18 13.02; Ag53 2.84 6.69 13.08; Ag55 5.78 1.64 13.08; Ag56 4.35 4.17 12.92; Ag57 5.69 6.70 13.09; Ag60 7.23 4.11 13.05; Ag61 8.69 6.69 13.07; Ag65 2.99 4.89 15.14; Br66 4.23 2.43 15.42; Br67 7.19 5.79 15.21", "the saddle": "Ag51 2.84 1.63 13.09; Ag52 1.47 4.21 13.11; Ag53 2.82 6.72 13.03; Ag55 5.78 1.63 13.08; Ag56 4.34 4.11 12.84; Ag57 5.65 6.68 13.12; Ag60 7.24 4.11 13.05; Ag61 8.66 6.68 13.08; Ag65 3.72 5.28 15.13; Br66 4.29 2.55 15.38; Br67 7.14 5.74 15.26", "the path's end": "Ag51 2.84 1.64 13.08; Ag52 1.42 4.18 13.05; Ag53 2.86 6.67 13.10; Ag55 5.79 1.63 13.08; Ag56 4.29 4.15 12.90; Ag57 5.75 6.73 13.00; Ag60 7.22 4.13 13.06; Ag61 8.68 6.68 13.07; Ag65 4.45 5.61 15.16; Br66 4.31 2.67 15.32; Br67 7.24 5.70 15.38"}, "run_times": ["search for an adatom's site with the learned potential PET-MAD and D3(BJ), 2 runs (67 atoms): 362 to 492 s each on 16 vCPUs (AMD EPYC).", "r²SCAN+rVV10 relaxation, with the learned potential PET-MAD choosing the steps, 8 runs (64 to 67 atoms): 127 to 757 s each on 16 vCPUs (AMD EPYC, Intel Xeon).", "r²SCAN+rVV10 single point, with a search for lower electronic states, 11 runs (64 to 67 atoms): 427 to 1,836 s each on 16 vCPUs (AMD EPYC, AMD EPYC 9755, Intel Xeon).", "r²SCAN+rVV10 relaxations of a molecule in the DFT code, from several shapes and spins (3 atoms): 3,175 s on 8 vCPUs (Intel Xeon).", "search for the step's paths with the learned potential PET-MAD and D3(BJ) (67 atoms): 936 s on 16 vCPUs (AMD EPYC).", "starts for a second search with the learned potential PET-MAD and D3(BJ) (67 atoms): 199 s on 8 vCPUs (AMD EPYC).", "searches for saddles and their ends with a learned potential, and not DFT (67 atoms): 15 s on one shared H100.", "single points on a second search's paths with the learned potential PET-MAD and D3(BJ) (67 atoms): 29 s on 4 vCPUs (AMD EPYC).", "r²SCAN+rVV10 search for saddles and their ends in the DFT code, with the learned potential PET-MAD choosing the steps (67 atoms): 2,740 s on 16 vCPUs (Intel Xeon).", "r²SCAN+rVV10 relaxation of a molecule in the DFT code, with the learned potential PET-MAD choosing the steps, 2 runs (3 atoms): 69 to 161 s each on 8 vCPUs (Intel Xeon).", "r²SCAN+rVV10 single point of a molecule in the DFT code, with a search for lower electronic states, 2 runs (3 atoms): 48 to 128 s each on 8 vCPUs (Intel Xeon).", "rev-vdW-DF2 single point of a molecule in the DFT code, with a search for lower electronic states (3 atoms): 159 s on 8 vCPUs (Intel Xeon).", "RPBE single point of a molecule in the DFT code, with a search for lower electronic states (3 atoms): 136 s on 8 vCPUs (Intel Xeon).", "rev-vdW-DF2 single point, with a search for lower electronic states, 2 runs (67 atoms): 369 to 380 s each on 16 vCPUs (AMD EPYC).", "RPBE single point, with a search for lower electronic states, 2 runs (67 atoms): 248 to 342 s each on 16 vCPUs (AMD EPYC).", "rev-vdW-DF2 single points on 3 structures in the DFT code, with a search for lower electronic states (67 atoms): 2,359 s on 16 vCPUs (Intel Xeon).", "RPBE single points on 3 structures in the DFT code, with a search for lower electronic states (67 atoms): 945 s on 16 vCPUs (AMD EPYC).", "r²SCAN+rVV10 force constants by finite differences in the DFT code, 4 runs (64 to 67 atoms): 975 to 3,177 s each on 16 vCPUs (AMD EPYC, Intel Xeon).", "r²SCAN+rVV10 force constants by finite differences in the DFT code (3 atoms): 562 s on 8 vCPUs (Intel Xeon)."]}